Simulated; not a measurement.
{"formula": "BaCaAg2Sb2", "space_group": "P-3m1", "property": "band gap", "method": {"name": "HSE06, without phonons or spin–orbit coupling, but for the values that name the coupling", "program": "dft", "known_error": "In our tests on 80 compounds of Cu or Ag, HSE06 missed the measured gap by 0.35 eV on average, and was usually too narrow."}, "notes": ["The change that spin–orbit coupling makes to the gap is from HSE06 made self-consistent with it."], "values": {"band_gap_eV": 0.33, "gap_type": "indirect", "valence_top_at": "Γ", "conduction_bottom_at": "M", "least_direct_gap_eV": 1.0, "least_direct_gap_at": "Γ", "band_gap_with_spin_orbit_eV": 0.12, "least_direct_gap_with_spin_orbit_eV": 0.8}, "structure": {"cell": {"a": 4.774, "c": 8.475}, "sites": [["Ba", "1a", 0, 0, 0], ["Ca", "1b", 0, 0, 0.5], ["Ag", "2d", "1/3", "2/3", 0.3], ["Sb", "2d", "1/3", "2/3", 0.7315]], "relaxed_in": "r²SCAN+rVV10", "starting_structure": "a calculated one from the Alexandria database"}, "ground_state": {"method": "r²SCAN+rVV10", "program": "dft", "energy_above_hull_meV_per_atom": 1, "band_gap_eV": 0.1, "band_gap_with_spin_orbit_eV": 0.0, "magnetic_order": "none"}, "run_times": {"this_property": ["HSE06 single point with band energies (6 atoms, 144 k-points, bands at 1 k-point): 22 s on 16 vCPUs (AMD EPYC).", "HSE06 single point (6 atoms, 36 k-points): 8 s on 16 vCPUs (AMD EPYC).", "HSE06+SOC single point (6 atoms, 36 k-points): 40 s on 16 vCPUs (AMD EPYC).", "Together these used 19 vCPU-minutes."]}}